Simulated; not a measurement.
{"formula": "Tl3BiPo", "space_group": "P2_1/m", "property": "band gap", "method": {"name": "HSE06, without phonons or spin–orbit coupling, but for the values that name the coupling", "program": "dft", "known_error": "In our tests HSE06 closed several narrow gaps, of up to 0.3 eV, and an optical one of 0.75 eV. A zero can also be false where the real crystal has a lower symmetry."}, "notes": ["The calculation keeps the crystal's symmetry, so it could miss a gap that needs orbitals or charges to order, or atoms to pair.", "The remaining notes are on the crystal's structure and ground state.", "Nearly all the compounds of Po from which the hull is built are copies of like elements' compounds, so a missing competing phase is likelier than usual."], "values": {"band_gap_eV": 0.0, "band_gap_with_spin_orbit_eV": 0.0}, "structure": {"cell": {"a": 7.142, "b": 4.689, "c": 10.343, "beta": 95.13}, "sites": [["Tl", "2e", -0.0049, 0.25, 0.2307], ["Tl", "2e", 0.2654, 0.25, 0.9351], ["Tl", "2e", 0.5044, 0.25, 0.3642], ["Bi", "2e", 0.1354, 0.25, 0.5416], ["Po", "2e", 0.6827, 0.25, 0.8302]], "relaxed_in": "r²SCAN+rVV10", "starting_structure": "a guess, made by putting other elements into another crystal's structure, with its cell estimated from like compounds, by learned potentials and a fit to DFT's volumes"}, "ground_state": {"method": "r²SCAN+rVV10", "program": "dft", "energy_above_hull_meV_per_atom": 27, "band_gap_eV": 0.0, "band_gap_with_spin_orbit_eV": 0.0, "magnetic_order": "none"}, "notes_on_the_results": {"notes": ["The valence and conduction bands overlap, by at least 0.22 eV.", "When HSE06 is made self-consistent with spin–orbit coupling, any gap is still under 0.05 eV.", "The remaining notes are on the crystal's structure and ground state.", "Spin–orbit coupling takes the ground state's density of states at the Fermi level from 0.08 to 0.18 per eV per atom."]}, "run_times": {"this_property": ["HSE06 single point with band energies (10 atoms, 50 k-points, bands at 9 k-points): 27 s on 16 vCPUs (AMD EPYC).", "HSE06+SOC single point with band energies (10 atoms, 50 k-points, bands at 4 k-points): 2.0 h on 16 vCPUs (Intel Xeon).", "Together these used 33 vCPU-hours."]}}